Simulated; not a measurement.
{"formula": "Si2Se", "space_group": "Cmcm", "property": "point defect", "of": {"defect": "Si vacancy", "site": ["Si", "4c", 0, 0.6048, 0.25]}, "method": {"name": "r²SCAN+rVV10 supercell at one k-point, searched from several starting structures in PBEsol, corrected for its size, and set against HSE06's band edges", "program": "VASP 6.6.1, with our DFT code for the band edges and the permittivity, and pydefect 0.10.1 for the correction", "known_error": "This sort of defect wasn't checked systematically, but donors' levels deeper than 0.1 eV were 0.4 eV from measured ones on average, and anion vacancies' 0.6 eV; formation energies were 0.5 eV off for Schottky and Frenkel pairs, nearly all in halides, and a like calculation of neutral oxygen vacancies was 0.8 eV off; those tests had no host whose gap r²SCAN closes."}, "notes": ["Charges from +2 to −4 were calculated, in a supercell of 54 atoms whose images lie 10.8 Å apart. There, at one mean-value k-point, away from Γ, VASP relaxed 24 defect structures with PBEsol, and then, with r²SCAN+rVV10, the best at each charge that the defect held. A relaxation stops, often at its first step in the second functional, once it is predicted to gain under 4 meV more in the first or 8 meV in the second, and that gain is counted. One that runs out of steps may have up to 50 meV left. The size correction (after Kumagai and Oba) uses a static permittivity of 7.0 to 10.6 by axis, from our DFT code's perturbation theory with r²SCAN. That functional gives this crystal a direct gap of only 0.07 eV, so the permittivity is a rough one, from a coarse k-mesh that avoids the points of high symmetry. Of two sites it is on the one that is lowest at a charge of 0, by 0.53 eV in PBEsol. Its other charges were started only there, and on another site its levels may differ."], "caution": "Some of these results are doubtful; see the notes after them.", "structure": {"cell": {"a": 3.909, "b": 19.45, "c": 3.606}, "sites": [["Si", "4c", 0, 0.0371, 0.25], ["Si", "4c", 0, 0.6048, 0.25], ["Se", "4c", 0, 0.3201, 0.25]], "relaxed_in": "r²SCAN+rVV10", "starting_structure": "a calculated one from the Alexandria database"}, "values": {"host_band_gap_eV": 0.5, "stable_charges": [0], "transition_levels": [], "formation_energy_with_fermi_level_at_valence_band_top_eV": {"+1": 2.73, "0": 2.32, "-1": 3.16, "-2": 3.69}, "formation_energy_with_fermi_level_in_mid_gap_eV": 2.32, "growth_for_these_energies": {"favours_the_defect": "most", "chemical_potentials_from_elements_at_0_K_eV": {"Si": 0.0}, "in_equilibrium_with": ["the phases into which the crystal would decompose, in its place", "elemental Si"]}}, "ground_state": {"method": "r²SCAN+rVV10", "program": "our DFT code", "energy_above_hull_meV_per_atom": 53, "magnetic_order": "none"}, "notes_on_the_results": {"notes": ["Aligned by the mean electrostatic potential, HSE06's valence-band top lies 0.28 eV below r²SCAN+rVV10's, and its conduction-band bottom 0.18 eV above r²SCAN+rVV10's, whose gap is 0.04 eV with the supercell's settings. Since its bands meet or nearly do, r²SCAN+rVV10's edges needn't be the same states as HSE06's, so whatever rests on them is rough. Unless it is said below, a deep level stays put while those edges move, so its depth changes by that edge's shift.", "The defect is neutral at every Fermi level, with no level in the gap. No positive state was found to be stable in the gap (though the crossing (+1/0) lies only 0.40 eV inside the valence band). No negative state was found to be stable in the gap (though the crossing (0/−1) lies only 0.34 eV inside the conduction band).", "At a charge of 0, one Se atom nearby moves 1.1 Å towards the site, and then has 2 Si at 2.36 to 2.46 Å, while one other Se atom moves 1.1 Å towards the site, and 4 atoms have between them formed 2 Se–Si bonds of 2.46 Å.", "At a charge of −2 it or the atoms near it can rearrange, but the best such structure that was found misses being stable by 0.36 eV where it comes nearest: its 2 nearest Se (at first 2.32 Å away) move about 0.45 Å inwards, and its 2 nearest Si (at first 2.36 Å away) move about 0.6 Å inwards.", "These energies put the crystal 53 meV per atom above its competing phases of other formulas, so it is taken as level with them, which narrows the chemical potentials' range or fixes them.", "These numbers aren't settled, and are only for information. With the Fermi level at the valence-band top, the formation energy came out at 6.45 eV at a charge of −4.", "With the Fermi level at the valence-band top, the formation energy is 3.93 eV at a charge of +2 and 4.90 eV at −3. By these runs those charges are never stable, and in a larger cell the defect may not keep them.", "No growth is in equilibrium with so unstable a crystal. Its own atoms' chemical potentials are on average 0.05 eV higher than those that are used, and one element's may be many times that, which would shift the formation energies, but not the levels.", "At a charge of −1, where it isn't stable, the last carriers may be the band's own, which only so small a cell holds near the defect. Only the nearest neighbours are listed, so longer bonds may be left out.", "The remaining notes are on the crystal's structure and ground state.", "The ground state's bands, in r²SCAN+rVV10, touch or overlap only slightly, and that functional can close a real gap."]}, "run_times": {"this_property": ["Our DFT code, r²SCAN single point, 2 runs (6 atoms): 5 s (80 k-points) and 9 s (640 k-points) on 4 vCPUs (AMD EPYC).", "Our DFT code, r²SCAN single point with band energies (6 atoms, 320 k-points, bands at 288 k-points): 5 s on 16 vCPUs (AMD EPYC).", "Our DFT code, r²SCAN single point with band energies (6 atoms, 320 k-points, bands at 4 k-points): 6 s on 4 vCPUs (AMD EPYC).", "Our DFT code, HSE06 single point with band energies, 2 runs (6 atoms, 100 k-points): 16 s (bands at 1 k-point) and 37 s (bands at 4 k-points) on 16 vCPUs (AMD EPYC).", "Our DFT code, r²SCAN single point with band energies (6 atoms, 160 k-points, bands at 4 k-points): 11 s on 4 vCPUs (Intel Xeon Platinum 8124M).", "Our DFT code, r²SCAN DFPT permittivity and Born charges with their ground state (6 atoms, 60 k-points): 2.5 min on 4 vCPUs (Intel Xeon 6975P-C).", "Our DFT code, r²SCAN DFPT Γ-point phonons with their ground state (6 atoms, 60 k-points): 5.3 min on 4 vCPUs (Intel Xeon Platinum 8488C).", "pydefect, finite-size charge corrections, 26 runs: 2 to 4 s each on 4 vCPUs, summing to 64 s.", "Its runs, timed or not, include those on the perfect crystal, and any on an element, but not those behind its hull of competing phases."]}}